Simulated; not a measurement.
{"material": "Ce(111) on TiB(210) (FeB structure)", "family": "metal films on borides", "design": {"metal": "Ce(111)", "substrate": "TiB(210)"}, "interface": "Ce(111) on TiB(210) (FeB structure)", "metal_structure": "fcc", "model": "A clean film on a clean face, at 0 K. It is strained to a common cell with at least six of its atoms to a layer, and never to a smaller one or a multiple of that, even where the two lattices match, so it usually meets the face at many different sites. The work of adhesion is the work to part them, or twice the metal's surface energy if that is less. The contact angle follows from it by the Young–Dupré equation.", "method": "r²SCAN+rVV10 with PAW at 450 eV, in the DFT code. The learned potential PET-MAD searched for the face's reconstruction and the film's placing, and DFT relaxed the lowest that it found, with the ceramic's lower half held and the film's outer layers rigid. There is no dipole correction. Each material's crystal and surface energy, and an insulator's band edges, were calculated once beforehand, and aren't among this design's timed runs.", "check_against_measurements": {"summary": "The work of adhesion was compared with published wetting, mostly read at second hand (Samsonov 1973, Passerone 2006 and 2007, and others). Nearly all is of liquid drops, whose works were divided by 0.78, the median ratio of the liquids' measured tensions to the calculated surface energies. On 18 pairs, changes were 1.21 J/m² off, against 1.36 for predicting none. All 18 were calculated to wet fully, though 13 were measured at over 90°, perhaps on oxidised faces. Each value is then twice the metal's surface energy, whatever the substrate. With one disputed pair, Cu on TiB₂, the method is no better than predicting no change. The height is unchecked. Those pairs are all on TiB₂, ZrB₂ and HfB₂, so the other borides are unchecked, as are films of Sb, Bi and compounds.", "properties": {"work of adhesion": {"bar": "missed, with an error in a change of 1.21 J/m² where at most 0.45 was allowed, and 55% of signs right where 80% were needed", "least_change_taken_as_resolved": "1.3 J/m²"}}}, "known_limit": "The work to part is the strained film's, while the metal's surface energy is the unstrained one. The contact angle, the cap on the work of adhesion and any interface energy therefore mix the two, and may be biased where the strain changes the film's area by over 5%, as it does in this cell. The size of that bias wasn't calculated.", "caution": "Some of these results are doubtful; see the notes after them.", "work_of_adhesion_J_per_m2": 2.87, "work_to_part_J_per_m2": 3.1, "work_to_part_before_sides_relax_J_per_m2": 3.58, "work_to_part_by_PET_MAD_J_per_m2": 2.95, "given_back_as_sides_relax_J_per_m2": {"film": 0.45, "ceramic": 0.03}, "contact_angle_degrees": 0, "metal_surface_energy_J_per_m2": 1.44, "ceramic_surface_energy_mean_of_both_faces_J_per_m2": 3.15, "first_layer_above_highest_ceramic_atom_angstrom": 2.23, "first_layer_to_nearest_ceramic_atom": {"Ce–B": {"least_angstrom": 2.64, "mean_angstrom": 2.7, "film_atoms": 12, "film_atoms_near_the_least": 12, "near_means_within_angstrom": 0.35}, "Ce–Ti": {"least_angstrom": 2.89, "mean_angstrom": 3.15, "film_atoms": 12, "film_atoms_near_the_least": 7, "near_means_within_angstrom": 0.35}}, "in_the_top_angstrom_of_a_cell_of_the_bare_face": "4 B and 4 Ti", "area_angstrom2": 117.6, "film_principal_strains": [0.0667, -0.0066], "angle_as_laid_between_film_shortest_in_plane_bond_and_face_shortest_repeat_degrees": 0.0, "k_mesh": [3, 2, 1], "crystals": ["TiB is indexed in Pnma, with a = 6.091 Å, b = 3.044 Å, c = 4.550 Å, as DFT relaxed it. It started from the Crystallography Open Database's entry 9008946, which PET-MAD relaxed first."], "structure_relaxed_by_PET_MAD": {"cell_angstrom": [[-8.612, 4.55, 0.0], [-8.612, -9.1, 0.0], [0.0, 0.0, 28.328]], "elements": ["B", "B", "B", "B", "B", "B", "Ti", "Ti", "Ti", "Ti", "Ti", "Ti", "Ti", "Ti", "Ti", "Ti", "Ti", "Ti", "B", "B", "B", "B", "B", "B", "B", "B", "B", "B", "B", "B", "Ti", "Ti", "Ti", "Ti", "Ti", "Ti", "Ti", "Ti", "Ti", "Ti", "Ti", "Ti", "B", "B", "B", "B", "B", "B", "B", "B", "B", "B", "B", "B", "Ti", "Ti", "Ti", "Ti", "Ti", "Ti", "Ti", "Ti", "Ti", "Ti", "Ti", "Ti", "B", "B", "B", "B", "B", "B", "B", "B", "B", "B", "B", "B", "Ti", "Ti", "Ti", "Ti", "Ti", "Ti", "Ti", "Ti", "Ti", "Ti", "Ti", "Ti", "B", "B", "B", "B", "B", "B", "Ce", "Ce", "Ce", "Ce", "Ce", "Ce", "Ce", "Ce", "Ce", "Ce", "Ce", "Ce", "Ce", "Ce", "Ce", "Ce", "Ce", "Ce", "Ce", "Ce", "Ce", "Ce", "Ce", "Ce", "Ce", "Ce", "Ce", "Ce", "Ce", "Ce", "Ce", "Ce", "Ce", "Ce", "Ce", "Ce", "Ce", "Ce", "Ce", "Ce", "Ce", "Ce", "Ce", "Ce", "Ce", "Ce", "Ce", "Ce"], "positions_angstrom": [[-11.131, -2.766, 5.5], [-11.131, -7.316, 5.5], [-11.131, 1.784, 5.5], [-15.437, -4.058, 5.5], [-6.825, 0.492, 5.5], [-6.825, -4.058, 5.5], [-13.141, -3.98, 5.612], [-4.529, 0.57, 5.612], [-4.529, -3.98, 5.612], [-8.835, -2.845, 5.612], [-8.835, -7.394, 5.612], [-8.835, 1.705, 5.612], [-10.568, -0.565, 6.034], [-10.568, -5.115, 6.034], [-1.956, -0.565, 6.034], [-6.262, -6.26, 6.034], [-6.262, 2.84, 6.034], [-6.262, -1.71, 6.034], [-12.479, -1.845, 6.2], [-12.479, -6.395, 6.2], [-3.867, -1.845, 6.2], [-8.173, -4.98, 6.2], [-8.173, 4.12, 6.2], [-8.173, -0.43, 6.2], [-13.329, -2.724, 7.527], [-4.717, 1.826, 7.527], [-4.717, -2.724, 7.527], [-9.023, -4.101, 7.527], [-9.023, -8.651, 7.527], [-9.023, 0.449, 7.527], [-15.293, -3.989, 7.739], [-6.681, 0.561, 7.739], [-6.681, -3.989, 7.739], [-10.987, -2.836, 7.739], [-10.987, -7.386, 7.739], [-10.987, 1.714, 7.739], [-12.69, -0.557, 8.168], [-12.69, -5.107, 8.168], [-4.078, -0.557, 8.168], [-8.384, -6.268, 8.168], [-8.384, 2.832, 8.168], [-8.384, -1.718, 8.168], [-10.354, -0.454, 8.35], [-10.354, -5.004, 8.35], [-1.742, -0.454, 8.35], [-6.048, -6.37, 8.35], [-6.048, 2.729, 8.35], [-6.048, -1.82, 8.35], [-15.471, -2.733, 9.696], [-6.851, 1.82, 9.696], [-6.856, -2.728, 9.696], [-11.158, -4.094, 9.704], [-2.548, 0.453, 9.704], [-11.164, 0.459, 9.713], [-8.824, -3.997, 9.892], [-8.826, -8.551, 9.892], [-8.824, 0.557, 9.882], [-13.131, -2.831, 9.885], [-4.515, 1.723, 9.89], [-4.524, -2.83, 9.898], [-6.227, -5.114, 10.316], [-14.827, -5.107, 10.32], [-6.214, -0.555, 10.321], [-10.528, -1.711, 10.32], [-10.524, -6.27, 10.33], [-1.912, -1.723, 10.327], [-12.496, -0.443, 10.528], [-12.485, -4.998, 10.522], [-3.879, -0.449, 10.52], [-8.196, -6.384, 10.518], [-8.179, 2.721, 10.511], [-8.185, -1.821, 10.507], [-13.316, -4.083, 11.868], [-4.705, 0.467, 11.872], [-4.739, -4.104, 11.887], [-9.012, -2.726, 11.862], [-9.028, -7.303, 11.886], [-9.006, 1.809, 11.86], [-10.959, -3.991, 12.044], [-2.36, 0.526, 12.034], [-10.985, 0.559, 12.075], [-15.29, -2.845, 12.004], [-6.646, 1.738, 12.022], [-6.667, -2.816, 12.013], [-8.382, -5.147, 12.452], [-8.364, 3.959, 12.438], [-8.378, -0.567, 12.425], [-12.7, -1.699, 12.435], [-12.666, -6.233, 12.448], [-4.101, -1.706, 12.455], [-10.336, -1.784, 12.569], [-10.344, -6.351, 12.6], [-1.714, -1.811, 12.582], [-6.082, -5.072, 12.568], [-14.634, -5.02, 12.594], [-6.038, -0.452, 12.589], [-13.334, -3.61, 14.581], [-8.9, -2.96, 14.58], [-6.258, -1.324, 15.063], [-13.212, -8.141, 14.584], [-10.486, -5.332, 15.082], [-5.071, -3.887, 14.644], [-2.467, -1.664, 15.073], [-9.219, -7.752, 14.644], [-15.26, -1.673, 15.06], [-10.76, -1.052, 15.05], [-8.742, 1.488, 14.546], [-14.992, -5.915, 15.068], [-14.606, -4.138, 17.606], [-11.858, -2.156, 17.351], [-8.909, -0.621, 17.553], [-14.854, -7.576, 17.419], [-11.737, -5.843, 17.554], [-8.68, -3.433, 17.287], [-5.703, -1.759, 17.715], [-11.588, -8.818, 17.35], [-8.9, -7.039, 17.546], [-5.758, -5.445, 17.602], [-11.733, 1.457, 17.381], [-17.414, -5.986, 17.434], [-16.442, -4.252, 20.16], [-13.572, -2.356, 20.16], [-10.701, -0.46, 20.16], [-7.83, 1.436, 20.16], [-13.572, -5.768, 20.16], [-10.701, -3.872, 20.16], [-7.83, -1.977, 20.16], [-4.959, -0.081, 20.16], [-10.701, -7.285, 20.16], [-7.83, -5.389, 20.16], [-4.959, -3.493, 20.16], [-2.089, -1.598, 20.16], [-12.615, -3.999, 22.828], [-9.744, -2.103, 22.828], [-6.873, -0.207, 22.828], [-12.615, -7.411, 22.828], [-9.744, -5.516, 22.828], [-6.873, -3.62, 22.828], [-4.002, -1.724, 22.828], [-9.744, -8.928, 22.828], [-15.486, -2.482, 22.828], [-12.615, -0.586, 22.828], [-9.744, 1.309, 22.828], [-15.486, -5.895, 22.828]]}, "structure_relaxed_by_DFT": {"cell_angstrom": [[-8.612, 4.55, 0.0], [-8.612, -9.1, 0.0], [0.0, 0.0, 28.328]], "elements": ["B", "B", "B", "B", "B", "B", "Ti", "Ti", "Ti", "Ti", "Ti", "Ti", "Ti", "Ti", "Ti", "Ti", "Ti", "Ti", "B", "B", "B", "B", "B", "B", "B", "B", "B", "B", "B", "B", "Ti", "Ti", "Ti", "Ti", "Ti", "Ti", "Ti", "Ti", "Ti", "Ti", "Ti", "Ti", "B", "B", "B", "B", "B", "B", "B", "B", "B", "B", "B", "B", "Ti", "Ti", "Ti", "Ti", "Ti", "Ti", "Ti", "Ti", "Ti", "Ti", "Ti", "Ti", "B", "B", "B", "B", "B", "B", "B", "B", "B", "B", "B", "B", "Ti", "Ti", "Ti", "Ti", "Ti", "Ti", "Ti", "Ti", "Ti", "Ti", "Ti", "Ti", "B", "B", "B", "B", "B", "B", "Ce", "Ce", "Ce", "Ce", "Ce", "Ce", "Ce", "Ce", "Ce", "Ce", "Ce", "Ce", "Ce", "Ce", "Ce", "Ce", "Ce", "Ce", "Ce", "Ce", "Ce", "Ce", "Ce", "Ce", "Ce", "Ce", "Ce", "Ce", "Ce", "Ce", "Ce", "Ce", "Ce", "Ce", "Ce", "Ce", "Ce", "Ce", "Ce", "Ce", "Ce", "Ce", "Ce", "Ce", "Ce", "Ce", "Ce", "Ce"], "positions_angstrom": [[-11.131, -2.766, 5.5], [-11.131, -7.316, 5.5], [-11.131, 1.784, 5.5], [-15.437, -4.058, 5.5], [-6.825, 0.492, 5.5], [-6.825, -4.058, 5.5], [-13.141, -3.98, 5.612], [-4.529, 0.57, 5.612], [-4.529, -3.98, 5.612], [-8.835, -2.845, 5.612], [-8.835, -7.394, 5.612], [-8.835, 1.705, 5.612], [-10.568, -0.565, 6.034], [-10.568, -5.115, 6.034], [-1.956, -0.565, 6.034], [-6.262, -6.26, 6.034], [-6.262, 2.84, 6.034], [-6.262, -1.71, 6.034], [-12.479, -1.845, 6.2], [-12.479, -6.395, 6.2], [-3.867, -1.845, 6.2], [-8.173, -4.98, 6.2], [-8.173, 4.12, 6.2], [-8.173, -0.43, 6.2], [-13.329, -2.724, 7.527], [-4.717, 1.826, 7.527], [-4.717, -2.724, 7.527], [-9.023, -4.101, 7.527], [-9.023, -8.651, 7.527], [-9.023, 0.449, 7.527], [-15.293, -3.989, 7.739], [-6.681, 0.561, 7.739], [-6.681, -3.989, 7.739], [-10.987, -2.836, 7.739], [-10.987, -7.386, 7.739], [-10.987, 1.714, 7.739], [-12.69, -0.557, 8.168], [-12.69, -5.107, 8.168], [-4.078, -0.557, 8.168], [-8.384, -6.268, 8.168], [-8.384, 2.832, 8.168], [-8.384, -1.718, 8.168], [-10.354, -0.454, 8.35], [-10.354, -5.004, 8.35], [-1.742, -0.454, 8.35], [-6.048, -6.37, 8.35], [-6.048, 2.729, 8.35], [-6.048, -1.82, 8.35], [-15.483, -2.726, 9.695], [-6.865, 1.824, 9.692], [-6.867, -2.724, 9.698], [-11.173, -4.096, 9.698], [-2.562, 0.451, 9.702], [-11.175, 0.455, 9.707], [-8.849, -3.993, 9.889], [-8.846, -8.547, 9.886], [-8.844, 0.556, 9.882], [-13.152, -2.827, 9.885], [-4.536, 1.722, 9.883], [-4.541, -2.827, 9.899], [-6.244, -5.099, 10.304], [-14.852, -5.098, 10.317], [-6.234, -0.549, 10.329], [-10.543, -1.719, 10.325], [-10.546, -6.274, 10.32], [-1.932, -1.724, 10.335], [-12.507, -0.441, 10.52], [-12.506, -4.986, 10.518], [-3.893, -0.444, 10.528], [-8.207, -6.382, 10.513], [-8.199, 2.719, 10.508], [-8.197, -1.828, 10.515], [-13.334, -4.084, 11.865], [-4.713, 0.471, 11.875], [-4.735, -4.108, 11.864], [-9.023, -2.729, 11.863], [-9.033, -7.291, 11.866], [-9.015, 1.81, 11.85], [-10.979, -3.992, 12.027], [-2.367, 0.535, 12.025], [-10.988, 0.556, 12.057], [-15.298, -2.828, 12.007], [-6.671, 1.74, 12.011], [-6.674, -2.819, 12.028], [-8.401, -5.123, 12.445], [-8.36, 3.975, 12.43], [-8.383, -0.579, 12.44], [-12.702, -1.712, 12.437], [-12.683, -6.241, 12.433], [-4.088, -1.701, 12.479], [-10.35, -1.764, 12.562], [-10.368, -6.346, 12.571], [-1.708, -1.791, 12.591], [-6.077, -5.077, 12.534], [-14.651, -5.046, 12.559], [-6.059, -0.452, 12.581], [-13.341, -3.725, 14.6], [-8.965, -2.998, 14.624], [-6.127, -1.424, 15.039], [-13.198, -8.081, 14.602], [-10.535, -5.25, 14.986], [-4.842, -3.875, 14.587], [-2.273, -1.502, 15.152], [-9.133, -7.677, 14.602], [-15.234, -1.516, 14.998], [-10.836, -1.014, 15.049], [-8.659, 1.531, 14.548], [-15.043, -6.022, 15.019], [-14.383, -3.724, 17.634], [-11.493, -1.868, 17.578], [-8.552, 0.044, 17.493], [-14.405, -7.197, 17.594], [-11.494, -5.274, 17.602], [-8.451, -3.374, 17.597], [-5.54, -1.517, 17.693], [-11.495, -8.603, 17.41], [-8.416, -6.625, 17.538], [-5.733, -4.842, 17.542], [-11.51, 1.628, 17.561], [-17.191, -5.594, 17.643], [-16.547, -4.417, 20.107], [-13.676, -2.522, 20.107], [-10.805, -0.626, 20.107], [-7.934, 1.27, 20.107], [-13.676, -5.934, 20.107], [-10.805, -4.038, 20.107], [-7.934, -2.142, 20.107], [-5.064, -0.247, 20.107], [-10.805, -7.451, 20.107], [-7.934, -5.555, 20.107], [-5.064, -3.659, 20.107], [-2.193, -1.763, 20.107], [-12.719, -4.165, 22.774], [-9.848, -2.269, 22.774], [-6.977, -0.373, 22.774], [-12.719, -7.577, 22.774], [-9.848, -5.681, 22.774], [-6.977, -3.785, 22.774], [-4.106, -1.89, 22.774], [-9.848, -9.094, 22.774], [-15.59, -2.648, 22.774], [-12.719, -0.752, 22.774], [-9.848, 1.144, 22.774], [-15.59, -6.06, 22.774]]}, "work_of_adhesion_is_capped": "The calculated work to part is larger than the metal's own work of cohesion, so the work of adhesion is the latter. The work to part is the interface's, and a margin of under about 0.1 J/m² doesn't settle which would break first.", "notes_on_the_results": {"warnings": ["The first layer's atoms have moved sideways against one another by 1.2 Å in rms, so that layer has turned or rearranged under the rest of the film, and the results are for that structure. In PET-MAD this placing takes 2.95 J/m² to part, against a median of 2.86 for all 16.", "Relaxed from where they part, the two sides would give 3.27 J/m². The work to part is less, since a side lies lower when it's relaxed as it was first made."]}, "run_times": ["search of a film's placings with PET-MAD (144 atoms): 191 s on 16 vCPUs (AMD EPYC).", "r²SCAN+rVV10 relaxation of a slab, 15 runs (48 to 144 atoms): 420 to 6,956 s each on 16 vCPUs (AMD EPYC, Intel Xeon).", "r²SCAN+rVV10 relaxation of a slab, 2 runs (96 atoms): 82 to 161 s each on 16 vCPUs (AMD EPYC, Intel Xeon)."]}